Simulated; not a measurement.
{"formula": "Hf2CoIn", "space_group": "C2/m", "property": "electric field gradients and quadrupole couplings", "method": {"name": "r²SCAN", "program": "dft", "known_error": "In our tests on 74 crystals, 83 quadrupole couplings of various elements lay typically 10% from the measured ones, and within 25% four times in five, though small ones can be far off."}, "notes": ["The gradients are for atoms at rest. Vzz is the tensor's principal value of largest size. A coupling is the size of eQVzz/h, for the isotope's tabulated quadrupole moment Q (Stone, IAEA, INDC(NDS)-0833, 2021). A site's number counts its element's sites in the structure's order.", "Spin–orbit coupling is left out, which can move the gradients at and beside Hf and In. In our tests it moved some heavy elements' by next to nothing, and Bi's in Bi₂Se₃ by over half.", "The remaining notes are on the crystal's structure and ground state.", "r²SCAN puts the magnetic metals Cr, Fe and Co too low in energy beside many of their compounds, so one that has been made can seem unstable, most of all where that element is among its competing phases."], "caution": "Some of these results are doubtful; see the notes after them.", "structure": {"cell": {"a": 13.152, "b": 3.312, "c": 7.121, "beta": 96.43}, "sites": [["Hf", "4i", 0.0536, 0, 0.3083], ["Hf", "4i", 0.2322, 0, 0.6771], ["Co", "4i", 0.4062, 0, 0.4205], ["In", "4i", 0.3867, 0, 0.0371]], "relaxed_in": "r²SCAN", "starting_structure": "a calculated one from the Open Quantum Materials Database"}, "values": {"sites": {"Hf1": {"Vzz_1e21_V_per_m2": -9.06, "asymmetry": 1.0, "isotope": "177Hf", "quadrupole_coupling_size_MHz": 738, "highest_NQR_line_MHz": 141}, "Hf2": {"Vzz_1e21_V_per_m2": 19.2, "asymmetry": 0.15, "isotope": "177Hf", "quadrupole_coupling_size_MHz": 1568, "highest_NQR_line_MHz": 335}, "Co": {"Vzz_1e21_V_per_m2": 6.74, "asymmetry": 0.76, "isotope": "59Co", "quadrupole_coupling_size_MHz": 68.4, "highest_NQR_line_MHz": 13.8}, "In": {"Vzz_1e21_V_per_m2": -19.5, "asymmetry": 0.1, "Vzz_axis": "along c (towards a neighbouring Co)", "isotope": "115In", "quadrupole_coupling_size_MHz": 363, "highest_NQR_line_MHz": 60.5}}}, "ground_state": {"method": "r²SCAN", "program": "dft", "energy_above_hull_meV_per_atom": 52, "magnetic_order": "none"}, "notes_on_the_results": {"notes": ["By Löwdin's projections, In's p orbital along the axis of Vzz holds 0.98 electrons, and the two across it 0.72 each on average. These counts move charge from anions to cations, so they compare only between sites with like neighbours, and to about 0.03 electron. In our tests such counts followed large changes of a gradient, but not always those of about 10%.", "At Hf1, Hf2 and Co, a coarser mesh of k-points may change the gradient by up to a quarter, or by 0.04 × 10²¹ V/m² where it is small.", "Where the asymmetry is near 1, Vzz's sign and axis say little."]}, "run_times": {"this_property": ["r²SCAN single point with electric field gradients, 2 runs (8 atoms): 29 s (1,280 k-points) and 50 s (2,700 k-points) on 16 vCPUs (AMD EPYC).", "r²SCAN single point (8 atoms, 640 k-points): 25 s on 16 vCPUs (AMD EPYC).", "Together these used 28 vCPU-minutes."]}}